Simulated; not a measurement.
{"film": "amorphous In–Ga–Sn–Zn oxide (In:Ga:Sn:Zn = 2:1:1:2)", "atoms_in_a_cell": {"In": 20, "Ga": 10, "Sn": 10, "Zn": 20, "O": 85}, "method": "Plane-wave PAW calculations in our DFT code, on periodic amorphous cells of 52 to 72 metal atoms, which a learned potential quenched and r²SCAN relaxed. The other methods are single points there, and the nuclei are at rest. DD-PBE0 has 1/ε∞ of exact exchange, and HISS is a double range-separated hybrid. DD-RSH-CAM has Thomas and Fermi's range here, counting any filled outer d shells, which isn't fitted to ε(q) as the published method's is. In the gaps that share is 0.259 and that range 1.29 Å⁻¹, while for ε∞ DD-PBE0's share is 1.11 over r²SCAN's ε∞ of the cell. The structures are from the one k-point (¼, ¼, ¼), and the levels and masses from a 2×2×2 mesh that includes Γ. Permittivities are by perturbation theory, with the field on a shifted 2×2×2 mesh in r²SCAN, and at that one k-point in DD-PBE0, which lowered a hybrid's ε∞ by 1% in a cell of InGaZnO₄. The middle of the smooth cutoff is at 540 eV, or 510 in the hybrids and 570 in TASK, and the ageing's trials were at 330.", "film's_making": "The film is modelled by 6 cubic and periodic cells of 145 atoms, with no surface and no hydrogen of their own. They're fully oxidised (In at +3, Ga at +3, Sn at +4, Zn at +2), so no cation dopes them, and they have no carriers. A learned potential cooled each from a melt, at 30 K/ps from 1,900 to 700 K, at no pressure. Its cations began mixed at random, and cells so small can't show whether they would separate. 1 more of this film's cells was dropped for beginning to crystallise. r²SCAN relaxed the cells to zero pressure, though a cube keeps a shear stress, mostly of 1 to 2 GPa, and aged them: it put a vacancy (neutral, and +2) or a proton at each O, or a hydride beside each metal atom, relaxed, undid that and relaxed again, and kept forms that were over 0.04 eV lower with no O–O or metal–metal bond. A wider search can still find lower ones. A sputtered or ALD film isn't made so, and its structure may differ.", "definitions": "The gap is from the highest filled level to the lowest empty one. The former is a localised tail state, so it isn't a Tauc gap. An edge's zero is the electrostatic potential within 0.5 Å of the O nuclei, less the free atom's, as a mean. It depends on the PAW datasets, so only changes between films in one method mean anything. Those aren't band offsets, since the zero moves with O's neighbours, as a core level does. The mass is the mean of three at the conduction band's minimum, with no carriers. The ions' part is harmonic and at fixed strain, and one soft mode can raise it greatly, so a film's is its cells' median. A metal atom is bonded to each O within 2.65 Å for In, 2.4 Å for Ga, 2.6 Å for Sn and 2.5 Å for Zn. The number of atoms that a state is spread over is the inverse of the sum of their shares' squares. Bragg strength is the mean of the three largest |⟨exp(ik·r)⟩|², and crystal-like atoms are counted by Steinhardt's q₆, each for the more ordered of the cations and the anions. A cell that passed 0.35 or 25% was dropped.", "known_errors": "The following tests are of the same methods in amorphous In–Ga–Zn oxides, and not in this film. In one cell of InGaZnO₄, Γ alone gave gaps within 0.05 eV (1.1%) of this mesh's in r²SCAN, TASK, HSE06, PBE0, DD-RSH-CAM and G₀W₀, and finer meshes raised r²SCAN's ε∞ by 0.4%. G₀W₀'s gap there, at Γ, was 21% wider from HSE06 than from r²SCAN. Before any ageing, eight cells of InGaZnO₄ that were three times as large had mean gaps at Γ 11 ± 4% narrower in r²SCAN and 7 ± 2% in HSE06 than eight of 168 atoms (with standard errors). So the gap isn't converged in size, probably since a larger cell holds a deeper tail state. In r²SCAN those cells were 1.3 ± 0.8% denser, and their mean bonds 0.1 to 0.2% longer. For ten cells drawn at random across the films, r²SCAN in VASP (at 600 eV, with its own PAW datasets) gave gaps at Γ 1.2 to 2.7% narrower than our DFT code's, and pressures of 0.8 to 1.1 GPa, which our DFT code's stiffnesses turn into 0.8 to 1.2% more volume. With harder datasets, at 750 eV and Γ alone, one of them had −0.6 GPa.", "lab_check": "Measured amorphous oxides with Sn, Si or Mg were compared with the nearest of our films, or with a mean of two. Films with W, Al, Hf or any other added cation weren't checked, nor were any masses, edges or permittivities. Four densities, of In–Si and In–Sn oxides, were 7.2% off in r²SCAN (root mean square), and their changes by 60% of the measured ones, which misses our bars of 5 and 50%. In–Si's three were 5 to 9% too high and In–Sn's 4% too low, but they were measured in different ways. With no bar set, ours were 16 and 21% denser than an ALD Sn–Zn oxide and SnO₂ from solution. The peaks of nine In–O, Sn–O and Zn–O bond lengths were 0.8% off (root mean square), within our bar of 2%. Against six measured gaps of oxides with Sn or Mg, HSE06's were 17 to 45% too narrow (31% on average), which misses our bar of 15%, r²SCAN's 63% and TASK's 36%, while DD-RSH-CAM's were on average 18% too wide. HISS's and DD-PBE0's were 12 and 15% off, either way (root mean squares). No method gave the changes from film to film better than guessing none, though the papers' ways of reading a gap differ by about as much as their films do. A measured gap is an extrapolated onset, which leaves out the tail states that set these.", "cell": 2, "structure_in_r²SCAN": {"cube's_side_Å": 12.0614, "positions_Å": ["In 5.542 2.237 8.951", "In 8.458 1.693 10.788", "In 3.808 5.879 10.886", "In 5.735 8.512 7.794", "In 2.922 11.251 7.968", "In 6.538 3.454 5.862", "In 11.389 6.789 3.591", "In 5.431 1.611 0.154", "In 7.385 9.480 4.339", "In 6.909 7.721 10.957", "In 7.938 6.460 2.055", "In 5.829 0.805 3.666", "In 0.887 6.171 9.772", "In 10.707 7.240 11.949", "In 3.424 1.852 6.313", "In 3.130 5.098 7.434", "In 1.048 4.433 0.970", "In 11.595 5.912 6.873", "In 0.801 3.644 4.379", "In 4.146 9.810 5.030", "Ga 1.249 9.168 3.404", "Ga 2.613 6.612 4.292", "Ga 2.869 11.829 11.146", "Ga 8.493 10.209 7.575", "Ga 5.008 7.989 1.981", "Ga 2.432 2.763 10.367", "Ga 10.446 3.947 2.166", "Ga 2.078 7.401 0.937", "Ga 9.478 1.696 4.150", "Ga 11.618 11.980 6.408", "Sn 2.839 2.059 1.855", "Sn 6.190 5.494 8.480", "Sn 0.188 10.190 0.226", "Sn 1.964 0.121 4.106", "Sn 9.420 10.772 10.694", "Sn 0.154 2.890 7.914", "Sn 11.480 9.343 8.608", "Sn 5.900 10.758 10.188", "Sn 8.934 1.339 7.269", "Sn 5.695 6.385 4.839", "Zn 10.371 9.060 5.675", "Zn 11.542 1.130 1.468", "Zn 3.632 9.109 11.072", "Zn 0.231 0.578 10.083", "Zn 11.175 3.637 10.995", "Zn 1.163 8.395 6.320", "Zn 8.547 6.790 6.369", "Zn 9.236 4.263 8.885", "Zn 2.869 8.112 8.363", "Zn 7.196 4.473 11.403", "Zn 6.676 10.092 0.988", "Zn 8.278 0.188 1.826", "Zn 9.615 9.305 2.071", "Zn 7.364 3.368 2.094", "Zn 9.883 4.187 5.280", "Zn 10.899 11.057 3.579", "Zn 6.160 12.047 6.795", "Zn 4.205 11.068 1.841", "Zn 9.310 7.226 9.221", "Zn 4.967 4.700 2.367", "O 6.122 4.555 4.057", "O 6.170 0.230 1.679", "O 3.572 0.560 0.564", "O 5.065 10.442 0.024", "O 1.779 1.912 5.056", "O 0.998 5.767 4.832", "O 7.962 10.301 2.313", "O 9.302 3.612 10.735", "O 6.630 10.445 8.251", "O 3.740 0.702 3.198", "O 3.764 8.038 0.648", "O 0.542 8.140 0.267", "O 2.102 10.273 11.723", "O 9.572 9.714 4.090", "O 12.014 8.508 4.564", "O 11.481 10.730 10.087", "O 6.634 7.923 1.021", "O 7.246 2.659 0.180", "O 5.112 9.538 2.957", "O 1.631 6.657 7.620", "O 10.286 0.995 5.721", "O 8.565 2.862 5.624", "O 6.356 0.698 10.397", "O 1.337 9.681 7.983", "O 2.104 3.751 2.749", "O 10.119 2.649 8.155", "O 11.753 5.218 2.361", "O 10.658 10.553 7.120", "O 0.401 0.840 7.731", "O 11.262 2.983 0.861", "O 2.024 2.805 0.126", "O 9.095 0.177 12.061", "O 2.547 4.633 9.759", "O 2.618 5.697 0.515", "O 2.567 8.377 4.993", "O 11.341 7.663 9.797", "O 10.257 9.534 0.095", "O 9.349 9.376 9.058", "O 8.830 4.593 2.482", "O 3.013 11.623 5.817", "O 11.695 3.830 6.161", "O 2.195 3.200 7.439", "O 12.004 10.025 2.246", "O 7.276 7.329 3.844", "O 8.162 11.696 6.549", "O 7.244 7.250 8.717", "O 4.439 6.574 3.094", "O 5.333 8.735 10.001", "O 4.515 6.597 8.194", "O 3.889 10.933 9.828", "O 4.480 0.737 7.768", "O 7.786 1.745 3.237", "O 11.351 8.007 7.050", "O 0.379 2.578 9.949", "O 6.569 5.081 1.207", "O 9.067 0.276 9.284", "O 2.577 10.428 3.247", "O 5.627 8.274 5.639", "O 8.799 6.796 11.127", "O 10.105 6.100 5.179", "O 7.000 1.849 7.491", "O 3.905 9.449 7.354", "O 11.893 5.448 11.513", "O 2.582 7.494 10.205", "O 6.874 5.630 6.455", "O 0.060 0.108 12.035", "O 7.199 3.978 9.305", "O 5.963 11.101 4.989", "O 11.860 4.790 8.634", "O 1.178 1.041 2.479", "O 5.820 5.813 10.616", "O 7.580 9.954 11.095", "O 8.341 8.778 6.342", "O 9.917 7.361 1.948", "O 1.662 7.427 2.734", "O 10.111 0.541 2.756", "O 2.213 0.860 9.845", "O 5.030 3.913 7.587", "O 9.507 5.866 7.843", "O 4.680 2.910 1.732", "O 0.296 11.318 4.865", "O 3.800 5.724 5.462", "O 10.762 3.063 3.781", "O 4.356 2.683 10.580", "O 5.230 1.968 5.271"], "greatest_shear_stress_from_being_held_cubic_GPa": 2.2}, "network_in_r²SCAN": {"percent_of_atoms_by_their_number_of_bonds": {"In": {"4": 5, "5": 25, "6": 60, "7": 10}, "Ga": {"4": 50, "5": 50}, "Sn": {"6": 100}, "Zn": {"4": 45, "5": 45, "6": 10}, "O": {"3": 34, "4": 64, "5": 2}}, "bonds'_quartiles_Å": {"In–O": [2.117, 2.179, 2.263], "Ga–O": [1.835, 1.889, 1.923], "Sn–O": [2.044, 2.072, 2.11], "Zn–O": [1.978, 2.047, 2.113]}, "percent_of_linked_polyhedra_that_share": {"a corner": 74, "an edge": 26, "a face": 0}, "radius_of_a_cell's_widest_void_to_the_nuclei_Å": 2.3, "Bragg_strength": 0.17, "percent_of_crystal-like_atoms": 2, "mean_Bader_charges_e": {"In": 1.95, "Ga": 1.94, "Sn": 2.54, "Zn": 1.32, "O": -1.3}}, "edge_states_in_HSE06": {"highest_filled": {"atoms_that_it_is_spread_over": 11, "percent_on": {"In": 1, "Ga": 1, "Sn": 0, "Zn": 17, "O": 80}}, "lowest_empty": {"atoms_that_it_is_spread_over": 130, "percent_on": {"In": 22, "Ga": 6, "Sn": 8, "Zn": 13, "O": 51}}}, "warnings_on_these_values": ["permittivities: soft_polar_mode", "DD-PBE0's ε∞: coarse_field_mesh"], "values": {"gap, in eV": {"r²SCAN": 0.99, "TASK": 1.81, "HSE06": 2.07, "HISS": 2.99, "DD-PBE0": 2.85, "DD-RSH-CAM": 3.66}, "valence edge against a reference at the O atoms, in eV": {"r²SCAN": -9.91, "TASK": -10.35, "HSE06": -10.74, "HISS": -11.73, "DD-PBE0": -11.21, "DD-RSH-CAM": -12.04}, "conduction edge against a reference at the O atoms, in eV": {"r²SCAN": -8.93, "TASK": -8.54, "HSE06": -8.67, "HISS": -8.74, "DD-PBE0": -8.36, "DD-RSH-CAM": -8.37}, "electron's effective mass, in m₀": {"r²SCAN": 0.211, "TASK": 0.259, "HSE06": 0.233}, "optical permittivity ε∞": {"r²SCAN": 4.37, "DD-PBE0": 3.93}, "ions' part of the static permittivity": {"r²SCAN": 12.1}, "density, in g/cm³": {"r²SCAN": 6.48}, "mean In–O bond, in Å": {"r²SCAN": 2.205}, "mean Ga–O bond, in Å": {"r²SCAN": 1.909}, "mean Sn–O bond, in Å": {"r²SCAN": 2.086}, "mean Zn–O bond, in Å": {"r²SCAN": 2.06}, "mean number of bonds of In": {"r²SCAN": 5.75}, "mean number of bonds of Ga": {"r²SCAN": 4.5}, "mean number of bonds of Sn": {"r²SCAN": 6.0}, "mean number of bonds of Zn": {"r²SCAN": 4.65}, "mean number of bonds of O": {"r²SCAN": 3.68}}, "ageing_in_r²SCAN": {"trials": 871, "distinct_lower_forms_found,_summed_over_their_rounds": 6, "lower_forms_taken": 2, "each_cell's_fall_in_energy_eV": [0.9], "like_trials_afterwards_at_random_sites": 24, "falls_of_over_0.04_eV_in_those": []}, "note_on_the_runs": "A run of the ageing, or of its test, holds up to about 50 relaxations, of which only the longest gives the steps and atoms below. A figure in a warning there is one run's.", "run_times": ["anneals by molecular dynamics, and relaxations with a learned potential, and not DFT, 3 runs (145 atoms): 117 to 770 s each on one shared H100.", "r²SCAN relaxation of the atoms and the volume, in our DFT code, 3 runs (145 atoms): 30 to 82 s each on 16 vCPUs (AMD EPYC, Intel Xeon).", "rough r²SCAN relaxations that age the cell, in our DFT code, 291 runs (144 to 146 atoms): 167 to 1,867 s each on 8 vCPUs (AMD EPYC, Intel Xeon).", "r²SCAN relaxations of the ageing's lower forms, in our DFT code, 2 runs (145 atoms): 76 to 126 s each on 16 vCPUs (Intel Xeon).", "permittivities by perturbation theory, in r²SCAN and then DD-PBE0, in our DFT code (145 atoms): 74 s on one H100.", "single points in r²SCAN, TASK, HSE06, HISS, DD-PBE0, DD-RSH-CAM, with the search for lower states, in our DFT code (145 atoms): 142 s on one H100.", "effective masses by perturbation theory, in r²SCAN, TASK and HSE06, in our DFT code (145 atoms): 20 s on one H100.", "r²SCAN relaxations that test the cell's ageing, in our DFT code (144 atoms): 1,441 s on 16 vCPUs (Intel Xeon)."]}